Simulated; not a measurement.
{"material": "amorphous Ge₅₉Ta₃₁Zr₅Te₅ oxide", "nominal_atomic_percent": {"Ge": 18.7, "O": 68.3, "Ta": 9.83, "Te": 1.58, "Zr": 1.58}, "how_its_cells_were_made": "The learned potential PET-MAD-S 1.6 cooled 6 melts of about 102 atoms (starting temperature 3800 to 4300 K) at 83 to 95 K/ps, with its pressure corrected to DFT's, to 45% of their starting temperature, and then to 300 K in a few ps. VASP, in r²SCAN+rVV10 without spin, then relaxed each glass's atoms and volume at 0 K. Springs kept the hot anions from pairing. So fast a quench leaves more disorder than a real glass has, and the composition may really crystallise or unmix.", "cells": 6, "density": {"method": "The volume that VASP's r²SCAN+rVV10 gave after the learned potential's quench.", "known_error": "It was 4% from the measured density (root mean square) in 45 oxide glasses and dense films.", "g_per_cm3": 5.33}, "thermal_conductivity": {"method": "Calculated by the harmonic theory of Allen and Feldman, in r²SCAN+rVV10 without spin, by our plane-wave PAW DFT code. That relaxed each cell's atoms again at its volume, to 0.003 eV/Å, and found its force constants by perturbation theory, at 500 eV and Γ. They were interpolated to 4×4×4 wavevectors, with the long-ranged forces of the Born charges. A mode's diffusivity sums its couplings to the others by the heat flux, and we gave that sum's delta function a Gaussian's standard deviation of 1 to 1.1 meV, which is four spacings of the lower half of the modes. The modes have Bose–Einstein statistics, and the structure is frozen at every temperature. Anharmonicity, the long free paths of sound waves, any electrons' heat and a film's interfaces are left out.", "known_error": "It usually reads low, and it failed its check on films. For about 55 bulk oxide glasses at room temperature, it gave a median 0.8 of the measured value, and 0.65 to 1.1 for eight in ten. About a quarter of those were measured as diffusivities, which we multiplied by our own heat capacities. For 19 oxide and nitride films the median was 0.8 too, but that range was 0.5 to 1.6, and it predicted the changes between one laboratory's films no better than assuming none. In–Zn and In–Ga–Zn oxides read 0.45 to 0.75, and no oxide of Hf or Zr could be checked. Other temperatures are nearly unchecked, and the cold values can be much lower still, as Si₃N₄'s was at 100 K.", "numerical_tests": "In tests on three to fourteen oxide cells each, other k-points, a higher cutoff or HSE06 moved the value at 300 K by under 2%. Twice the atoms moved Al₂O₃'s by 2%, and SiO₂'s by −1 ± 8%. VASP's force constants, with our own sum, agreed within 3% in two cells.", "cautions": ["Some of these results are doubtful; see the notes after them."], "at_300_k_w_per_m_k": 0.604, "its_standard_error_over_the_cells": 0.01, "by_cell_at_300_k_w_per_m_k": {"1": 0.608, "2": 0.601, "3": 0.555, "4": 0.642, "5": 0.63, "6": 0.589}, "thermal_diffusivity_at_300_k_mm2_per_s": 0.29, "by_temperature_w_per_m_k": {"100 K": 0.349, "150 K": 0.451, "200 K": 0.519, "250 K": 0.568, "300 K": 0.604, "400 K": 0.653, "500 K": 0.683, "600 K": 0.702}, "notes_on_the_results": {"cautions": ["In cells 1, 2 and 4, some interpolated modes away from Γ are imaginary, and are left out."]}}, "minimum_thermal_conductivity": {"method": "Cahill and Pohl's formula, for comparison, with the speeds of sound from Voigt's averages of VASP's r²SCAN+rVV10 elastic constants. For those a learned potential proposed how the ions follow a strain.", "known_error": "For about 75 oxides and nitrides, the value at 300 K was a median 1.0 times the measured one, and 0.7 to 1.6 for eight in ten. Such cells' Young's moduli average about a fifth under the measured ones, so the speeds are probably a tenth low.", "longitudinal_and_transverse_speeds_km_per_s": [3.85, 2.21], "at_300_k_w_per_m_k": 0.73, "at_high_temperature_w_per_m_k": 0.78}, "thermodynamics": {"method": "Our harmonic sums over the same r²SCAN+rVV10 modes of our DFT code, at constant volume.", "known_error": "They weren't checked against measurements. They leave out anharmonicity, expansion, the glass transition and the configurational entropy.", "heat_capacity_j_per_g_k": {"100 K": 0.169, "150 K": 0.247, "200 K": 0.308, "250 K": 0.355, "300 K": 0.391, "400 K": 0.441, "500 K": 0.472, "600 K": 0.491}, "vibrational_entropy_at_300_k_j_per_k_and_mole_of_atoms": 19.6, "zero_point_energy_mev_per_atom": 75.6}, "vibrations": {"method": "Our sums over the same harmonic r²SCAN+rVV10 modes and Allen–Feldman diffusivities of our DFT code, with the cells pooled. A participation ratio is 1 where all atoms share a mode's energy equally.", "known_error": "They weren't checked against measurements. In four cells of various glasses, VASP's wavenumbers agreed within about 5 cm⁻¹ (root mean square). So small a cell describes the lowest band poorly, and overstates a localised mode's participation ratio.", "columns": ["per cent of the modes", "their mean diffusivity in mm²/s", "per cent of the conductivity at 300 K", "their mean participation ratio at Γ", "per cent of the infrared intensity at Γ, by the Born charges of every cell"], "by_wavenumber_per_cm": {"0 to 100": [10.4, 0.552, 27.3, 0.31, 0.5], "100 to 200": [17.2, 0.354, 28.0, 0.41, 2.9], "200 to 300": [17.3, 0.281, 20.8, 0.42, 10.8], "300 to 400": [12.2, 0.207, 9.7, 0.33, 9.2], "400 to 500": [10.3, 0.135, 4.6, 0.22, 9.4], "500 to 600": [8.0, 0.113, 2.6, 0.16, 9.6], "600 to 700": [5.0, 0.137, 1.5, 0.09, 15.5], "700 to 800": [7.0, 0.182, 2.3, 0.16, 22.2], "800 to 900": [6.1, 0.251, 2.1, 0.18, 14.1], "900 to 1000": [5.9, 0.156, 1.0, 0.12, 5.2], "1000 to 1100": [0.6, 0.057, 0.0, 0.05, 0.5]}}, "dielectric_response": {"method": "Perturbation theory in r²SCAN+rVV10 by our DFT code, on a shifted 2×2×2 mesh, with the ions' part from the harmonic modes at Γ. One soft mode can dominate that part in a cell, so these are medians over every cell.", "known_error": "These weren't themselves checked against measurements. In 356 oxide cells both constants were a median 2% above those of a method in VASP, whose static constant erred by about 25% against measured oxides. That one was 1.6 to 1.8 times too high for five of nine films with much La or Zr, and only 0.4 to 0.6 of the four highest measured constants, those of Nb₂O₅, SrTa₂O₆, LaLuO₃ and a bismuth borate.", "electronic_dielectric_constant": 3.44, "static_dielectric_constant": 11.6, "mean_born_charges_e": {"Ge": 3.68, "O": -2.03, "Ta": 5.68, "Te": 3.91, "Zr": 5.11}}, "run_times": ["r²SCAN+rVV10 relaxation, perturbation theory with a field and Allen–Feldman sums in our DFT code, 6 runs (101 to 104 atoms): 611 to 721 s each on 16 vCPUs (AMD EPYC)."]}